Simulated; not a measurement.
{"formula": "Cs3Li2ScBr8", "space_group": "P-3m1", "property": "orbital make-up of the electronic states", "method": {"name": "r²SCAN+rVV10, with Löwdin's projections of the states", "program": "our DFT code", "known_error": "In our tests on 61 crystals, our DFT code and VASP agreed within 0.05 eV on a centre and 1 point on a share nine times in ten, but another choice of orbitals often changes a share by 10 to 60% of itself, and typically moves a centre by 0.1 eV, or by 0.3 for an early metal's d and 0.7 for a metal's p."}, "notes": ["Our DFT code projects the states on free atoms' orbitals, made orthogonal by Löwdin's method, and our own script averages over energy, so counts and shares are approximate.", "A shell's centre is the mean energy of the middle 80% of its filled states, over all its element's atoms, and its marks are the means around their 10% and 90% points. Its count includes its share of the bonds, so a formally empty shell has one too.", "Energies are from the valence-band top, and states are counted down to −17 eV. A shell may have gaps between its marks, so its centre is a mean and needn't be a level. Weight in a distant band can pull a mark far out, and the centre too.", "The shares of the highest filled and the lowest empty state are means over any states that are degenerate with them. Those within 0.3 eV can differ, since a flatter band nearby can outweigh that state.", "The rest of the states lies in shells that aren't named, such as most elements' outer s, or in no orbital, as between the atoms. Most metals' empty p shells aren't projected on, so their neighbours' counts and shares take in part of that weight.", "The empty d shell of Cs isn't projected on, so the other atoms' shares take in part of that weight.", "The d shell of Sc is wide enough to take in part of the neighbours' states, so its weight in the filled states can be too high.", "These states are calculated without spin–orbit coupling, which would split Br 4p and Cs 5p.", "The remaining notes are on the crystal's structure and ground state.", "The gap of a halide in r²SCAN+rVV10 is typically 25 to 35% too narrow, by our tests."], "values": {"filled_shells": {"Cs 5p": {"electrons_per_atom": 6.0, "centre_eV": -7.15, "lower_mark_eV": -7.3, "upper_mark_eV": -7.1}, "Sc 3d": {"electrons_per_atom": 1.6, "centre_eV": null, "lower_mark_eV": null, "upper_mark_eV": -2.4}, "Br 4p": {"electrons_per_atom": 5.6, "centre_eV": -1.85, "lower_mark_eV": -3.3, "upper_mark_eV": -0.4}}, "shares_within_0.3_eV_of_the_valence_band_top_percent": {"Br 4p": 98, "the rest": 2}, "shares_within_0.3_eV_of_the_conduction_band_bottom_percent": {"Sc 3d": 87, "Br 4p": 10, "the rest": 4}, "shares_of_the_highest_filled_state_percent": {"Br 4p": 99, "the rest": 1}, "shares_of_the_lowest_empty_state_percent": {"Sc 3d": 87, "Br 4p": 8, "the rest": 6}}, "structure": {"cell": {"a": 7.532, "c": 9.902}, "sites": [["Cs", "1a", 0, 0, 0], ["Cs", "2d", "1/3", "2/3", 0.3604], ["Li", "2d", "1/3", "2/3", 0.7872], ["Sc", "1b", 0, 0, 0.5], ["Br", "2d", "1/3", "2/3", 0.0218], ["Br", "6i", 0.1617, 0.8383, 0.6602]], "relaxed_in": "r²SCAN+rVV10", "starting_structure": "a calculated one from the Alexandria database"}, "ground_state": {"method": "r²SCAN+rVV10", "program": "our DFT code", "energy_above_hull_meV_per_atom": 75, "magnetic_order": "none"}, "notes_on_the_results": {"notes": ["Part of Sc 3d lies far down, among the s bands, which pull its lower mark down to −9.9 eV, and can pull its centre too, which comes out at −3.11 eV, so neither is given as a value.", "The highest energy at which Cs 5p holds most of the states is −7.00 eV, and the next band begins 2.60 eV above that."]}, "run_times": {"this_property": ["Our DFT code, r²SCAN+rVV10 single point with density of states (14 atoms, 48 k-points, 486-point k-mesh for the density of states): 26 s on 16 vCPUs (Intel Xeon)."]}}